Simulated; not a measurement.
{"formula": "CuCr2O6", "space_group": "P-1", "property": "refractive index and optical absorption", "method": {"name": "r²SCAN+U by independent particles, moved to HSE06's gap, without excitons, local fields, phonons or spin–orbit coupling", "program": "dft", "known_error": "We have no test on magnets, and in our tests on 54 other crystals with direct gaps over 1.2 eV, it missed the refractive index measured below the gap by 3% on average."}, "notes": ["HSE06 can hold up moments and open a false gap in a compound that is really a metal, as many with one d electron or a mixed valence are.", "The onsets share the error of HSE06's gap. In our tests on 44 magnetic insulators of 3d metals, HSE06 missed the measured gap, mostly an edge of absorption, by 0.7 eV on average, and was usually too wide.", "Coordinates of k are in the reciprocal axes of the conventional cell.", "The remaining notes are on the crystal's structure and ground state.", "r²SCAN binds monovalent Cu in oxides too weakly against divalent Cu and the metal, by about 0.1 eV for each Cu atom in our test against measurement. So it makes Cu₂O unstable against CuO and Cu, though the real one is stable.", "A non-collinear magnetic order, of which none was calculated, may be lower.", "r²SCAN+U can choose the wrong magnetic order, or give one to a crystal that really has none."], "caution": "Some of these results are doubtful; see the notes after them.", "structure": {"cell": {"a": 3.662, "b": 4.996, "c": 6.368, "alpha": 78.21, "beta": 86.43, "gamma": 73.92}, "sites": [["Cu", "1a", 0, 0, 0], ["Cr", "2i", 0.2128, 0.529, 0.6783], ["O", "2i", 0.0969, 0.8363, 0.7451], ["O", "2i", 0.2572, 0.5134, 0.3852], ["O", "2i", 0.3102, 0.2513, 0.8837]], "relaxed_in": "r²SCAN+U (U = 1 eV on Cr)", "starting_structure": "a guess, made by putting other elements into another crystal's structure, and relaxing or resizing it with learned potentials"}, "values": {"refractive_index_at_long_wavelengths": 2.52, "electronic_permittivity": 6.33, "refractive_index_at_589_nm": 2.94, "refractive_index_at_589_nm_by_polarisation": {"at 11° from c": 2.59, "at 42° from a": 2.74, "at 34° from b": 3.42}, "birefringence_at_long_wavelengths": 0.429, "birefringence_at_589_nm": 0.828, "abbe_number": null, "onset_of_direct_absorption_at_1_per_μm_eV": 2.3, "onset_above_band_gap_eV": 0.12, "onset_of_direct_absorption_at_10_per_μm_eV": 2.39, "direct_absorption_at_589_nm_per_μm": 0, "efficiency_of_an_ideal_solar_cell_0.5_μm_thick_by_direct_absorption_percent": 15.3}, "ground_state": {"method": "r²SCAN+U", "program": "dft", "energy_above_hull_meV_per_atom": 75, "magnetic_order": "ferrimagnetic", "kind_of_order_is_decided_in_this_method": false}, "notes_on_the_results": {"notes": ["Every transition is moved up by 1.68 eV, which makes the least direct gap 2.30 eV, as in HSE06. The band gap in HSE06 is 2.18 eV, and without phonons nothing is absorbed between the two.", "The transition across r²SCAN+U's least direct gap, at a point near k = (0.18, −0.17, 0.42), is weak: its Kane energy 2|p|²/m is 0.24 eV, as a mean over polarisations. No transition at that point up to 3.0 eV higher has a mean Kane energy of 1 eV. But absorption is strong just above that gap, so the transition across the least direct gap doesn't describe the edge.", "Some polarisation reaches 1 per μm at 2.30 eV, and at 2.47 eV all of them do, a spread of 0.16 eV. The first polarisation lies at 41° from a and the last at 38° from c, 89° apart.", "Up to 9 eV, the mean ε₂, smoothed, has peaks of 6.1 at 2.9 eV, 5.7 at 4.7 eV, 7.2 at 5.4 eV and 6.7 at 6.7 eV.", "The mean index rises by 0.5453 from 656 to 486 nm, for an Abbe number of 3.6, which doesn't count, since the crystal absorbs at or near those wavelengths.", "Sunlight (AM1.5G) offers 11.0 mA/cm² above the band gap of 2.18 eV, of which a film 500 nm thick on a mirror, with no reflection at its front, absorbs 8.9 by direct transitions. With only the radiative loss of a perfect absorber with that gap, a film's efficiency would be 15.3%. That is as uncertain as the absorption near the edge.", "The shift exceeds the gap that it corrects, so the strength of the absorption near the edge is uncertain. Where that absorption is strong, the index is uncertain too, even at long wavelengths. In a magnet one shift for all transitions is crude, and those within an ion's own shell, which colour many such crystals, are missing.", "The remaining notes are on the crystal's structure and ground state.", "The magnetic order is undecided, since the lowest states are too close to rank with confidence.", "The gap depends on the order: in r²SCAN+U and on the same k-points, another state, with opposed spins and no net moment, has a gap that is 0.11 eV wider.", "The crystal has moments on Cu, which has no U, and in our tests on such compounds the gap in r²SCAN+U was typically a third of HSE06's."]}, "run_times": {"this_property": ["HSE06 single point with band energies (9 atoms, 72 k-points, bands at 9 k-points, spin-polarised): 35 s on 16 vCPUs (AMD EPYC).", "r²SCAN+U single point with independent-particle optics, 2 runs (9 atoms, 400 k-points, spin-polarised): 44 s (1 k-point for the optics, 22 empty bands) and 4.6 min (36 empty bands) on 16 vCPUs (AMD EPYC).", "Together these used 94 vCPU-minutes."]}}